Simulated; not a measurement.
{"formula": "Al3CrS6", "space_group": "R3", "property": "surface energy and band edges", "of": {"face": "(1 1 -2 6)", "terminations": ["3 S, with Cr at 0.15 Å beneath it as cut", "AlS3, with 2 Al at 0.26 Å beneath it as cut"]}, "method": {"name": "r²SCAN on a slab", "program": "dft"}, "notes": ["The cut breaks 9.3 Al–S (2.38 to 2.44 Å) and 2.3 Cr–S (2.39 to 2.43 Å) bonds per nm², for the two new faces together.", "The slab's two sides differ, so its energy and stress are their means, and any pair of numbers is in the order of the terminations.", "The slab is bare and stoichiometric. A learned potential (PET-OMat) chose its cut.", "The remaining notes are on the crystal's structure and ground state.", "r²SCAN can choose the wrong magnetic order, or give one to a crystal that really has none."], "caution": "Some of these results are doubtful; see the notes after them.", "values": {"mean_surface_energy_J_per_m2": null, "ionisation_energy_eV": null, "electron_affinity_eV": null}, "structure": {"cell": {"a": 6.009, "c": 16.947}, "sites": [["Al", "3a", 0, 0, 0], ["Al", "3a", 0, 0, 0.1782], ["Al", "3a", 0, 0, 0.4976], ["Cr", "3a", 0, 0, 0.8225], ["S", "9b", 0.0099, 0.3216, 0.0878], ["S", "9b", 0.0208, 0.6771, 0.5778]], "relaxed_in": "r²SCAN", "starting_structure": "a calculated one from the Alexandria database", "slab": {"atoms": 100, "thickness_A": 20.6, "surface_cell": {"a": 8.95, "b": 10.41, "gamma": 112.8}}}, "ground_state": {"method": "r²SCAN", "program": "dft", "energy_above_hull_meV_per_atom": 38, "magnetic_order": "antiferromagnetic"}, "notes_on_the_results": {"notes": ["As cut, the slab has an electric field inside, from a polar cut or from charge that passes between its sides, and it wasn't relaxed. Another termination of this face needn't have one. Such a field tilts a slab's levels, and makes its energy depend on its thickness. So its figures are unreliable, and none is given as a value.", "The remaining notes are on the crystal's structure and ground state.", "Without a U, the gap in r²SCAN of a compound with moments on an open d shell can be several times too narrow."], "on_the_method": {"known_error": "None applies, since it gives no value."}}, "run_times": {"this_property": ["The learned potential PET-OMat, first guess at the structure, which DFT may not use (20 atoms): 7 s on 4 vCPUs (AMD EPYC).", "The learned potential PET-OMat, screening and relaxations of candidate slabs, 6 runs: from 54 s (at most 96 atoms, 1 face) to 5.5 min (at most 200 atoms, 2 faces) on 16 vCPUs, summing to 14 min.", "r²SCAN single point, 27 runs (spin-polarised): from 6 s (20 atoms, 40 k-points) to 20 min (120 atoms, 35 k-points, cell with vacuum) on 16 vCPUs, summing to 82 min.", "r²SCAN relaxation in a fixed cell, 5 runs (spin-polarised, cell with vacuum): from 52 s (40 atoms, 6 k-points, 7 steps) to 15 min (100 atoms, 18 k-points, 11 steps) on 16 vCPUs, summing to 22 min.", "r²SCAN single point with band energies, 3 runs (spin-polarised): from 7 s (20 atoms, 24 k-points, bands at 1 k-point) to 11 min (100 atoms, 36 k-points, bands at 17 k-points, cell with vacuum) on 16 vCPUs, summing to 13 min.", "HSE06 single point with band energies (20 atoms, 24 k-points, bands at 3 k-points, spin-polarised): 62 s on 16 vCPUs (AMD EPYC).", "HSE06 single point, 2 runs (spin-polarised, cell with vacuum): 2.6 min (40 atoms, 6 k-points) and 12 min (60 atoms, 8 k-points) on 16 vCPUs (AMD EPYC).", "Together these used 39 vCPU-hours.", "These runs were for 6 cuts of its faces together."]}}